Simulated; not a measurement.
{"formula": "EuPd2Al3", "space_group": "P6/mmm", "property": "magnetic moments under pressure", "method": {"name": "r²SCAN, from cells of slightly less and more volume with the shape and atoms relaxed, at 0 K", "program": "dft", "known_error": "In our tests of r²SCAN on three strongly magnetic metals, the net moment's fall with pressure was within 12% of the measured one in two of them, but three times too small in YFe₂, and in 29 crystals whose d ln m/d ln V was 1 or more, another meta-GGA found no magnetic order in half, and typically differed by a factor of two in the rest."}, "notes": ["The remaining notes are on the crystal's structure and ground state.", "r²SCAN puts Eu's filled 4f levels too high, which narrows the gap of a compound of divalent Eu or closes it, and its volume can be 5% too small.", "r²SCAN can choose the wrong magnetic order in a metal."], "caution": "The crystal's structure or ground state is in some doubt; see the notes after the results.", "structure": {"cell": {"a": 9.443, "c": 4.262}, "sites": [["Eu", "1a", 0, 0, 0], ["Eu", "2d", "1/3", "2/3", 0.5], ["Pd", "6l", 0.1844, 0.3688, 0], ["Al", "3f", 0.5, 0, 0], ["Al", "6k", 0.3029, 0, 0.5]], "relaxed_in": "r²SCAN", "starting_structure": "a measured one from the Crystallography Open Database"}, "values": {"log_moment_slope_with_log_volume": 0.05, "hydrostatic_bulk_modulus_GPa": 104}, "ground_state": {"method": "r²SCAN", "program": "dft", "energy_above_hull_meV_per_atom": 0, "magnetic_order": "ferromagnetic", "kind_of_order_is_decided_in_this_method": false}, "notes_on_the_results": {"notes": ["With 2% less and more volume (steps of 0.02 in ln V), and the shape and atoms relaxed, in the same magnetic order, the pressure changes by +2.17 and −1.98 GPa, which is a bulk modulus of 104 GPa. Each 1% of volume changes a by 0.38% and c by 0.24%.", "The integral of the spin density's size, which is 1.21 μB per atom, changes by −0.10% when squeezed and by +0.09% when stretched, so d ln m/d ln V is 0.05. The net moment changes by −0.008 and +0.008 μB per formula unit.", "The remaining notes are on the crystal's structure and ground state.", "The magnetic order is undecided, since the lowest states are too close to rank with confidence."]}, "run_times": {"this_property": ["r²SCAN relaxation in a fixed cell, 5 runs (18 atoms, 324 k-points, spin-polarised): from 27 s (1 step) to 60 s (3 steps) on 16 vCPUs (AMD EPYC), summing to 3.4 min."]}}